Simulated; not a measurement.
{"formula": "Mg4Sb2O9", "space_group": "P-3c1", "property": "lattice thermal conductivity", "of": {"temperature_K": 300}, "method": {"name": "the phonons' Boltzmann equation with three-phonon, four-phonon and isotope scattering, and wave-like tunnelling between branches, on forces from r²SCAN", "program": "The DFT code, phono3py 4.13 and FourPhonon 1.3, with our own scripts for the force constants", "known_error": "In our test of r²SCAN near 300 K on 44 crystals that are bonded in three dimensions, it lay typically 13% above single crystals' measured values and 50% above polycrystals', and one in ten was off by a factor of 2."}, "notes": ["The conductivity is a mean over directions, for the perfect lattice as it is at 0 K, whether or not that survives to this temperature.", "The force constants were fitted to the forces in 48 randomly displaced supercells, with Born charges found by perturbation theory with r²SCAN.", "The strongest bonds set the cubic forces' share, which says little of a loosely held atom.", "The carriers' medians are weighted by the heat that each mode carries, and that of the free path needn't be the product of the other two. These medians follow whichever modes still carry the heat, so more scattering can raise them.", "Branches are counted from the lowest at each wavevector.", "The phonons' mesh has 147 wavevectors, and a listed mode's share of the heat is that of all its equivalent wavevectors together. The modes nearest Γ also stand for the longer waves that the mesh misses, so their shares, and those of the lowest frequencies, depend on the mesh.", "Tunnelling between branches is in the conductivity, and is left out of the shares of the heat and of the medians.", "The crystal is taken as perfectly ordered, and any mixing of its elements on one kind of site, as in a solid solution, would usually lower the conductivity, and greatly if their masses differ widely.", "An element's sites are numbered in the order in which the structure lists them.", "Wavevectors q are in the reciprocal axes of the conventional cell.", "The values leave out spin–orbit coupling.", "The remaining notes are on the crystal's structure and ground state.", "The gap in r²SCAN is typically 20 to 30% too narrow, by our tests."], "values": {"conductivity_W_per_m_K": 11, "conductivity_by_axis_W_per_m_K": {"a": 11, "b": 11, "c": 12}, "isotopically_pure_conductivity_W_per_m_K": 11, "conductivity_in_100_nm_grains_W_per_m_K": 6.1, "conductivity_by_axis_within_one_100_nm_grain_W_per_m_K": {"a": 6.3, "b": 6.3, "c": 5.6}, "frequency_below_which_heat_is_carried_in_100_nm_grains_cm-1": {"50%": 95, "90%": 251}, "percent_of_heat_by_the_lowest_three_branches_in_100_nm_grains": 52, "lattice_thermal_diffusivity_mm2_per_s": 3.9, "isochoric_heat_capacity_MJ_per_m3_K": 2.8, "heat_carriers": {"median_free_path_nm": 75, "median_speed_km_per_s": 4.1, "median_lifetime_ps": 16, "percent_of_heat_capacity_that_carries_half_the_heat": 0.58}, "frequency_below_which_heat_is_carried_cm-1": {"50%": 79, "90%": 145}, "percent_of_heat_by_frequency_cm-1": {"0 to 50": 14, "50 to 100": 58, "100 to 150": 20, "150 to 200": 1, "200 to 250": 2, "250 to 300": 2, "over 300": 4}, "percent_of_heat_by_branch": {"1": 16, "2": 29, "3": 21, "4": 8, "5": 8, "6": 4, "7 to 90": 13}, "modes_that_carry_the_most_heat": [{"branch": 3, "at": "q = (1/7, 0, 0)", "equivalent_wavevectors": 6, "frequency_cm-1": 79, "speed_km_per_s": 7.0, "lifetime_ps": 19, "percent_of_heat": 8.9}, {"branch": 3, "at": "q = (0, 0, 1/3)", "equivalent_wavevectors": 2, "frequency_cm-1": 59, "speed_km_per_s": 7.2, "lifetime_ps": 59, "percent_of_heat": 8.1}, {"branch": 2, "at": "q = (0, 1/7, 1/3)", "equivalent_wavevectors": 6, "frequency_cm-1": 59, "speed_km_per_s": 4.2, "lifetime_ps": 50, "percent_of_heat": 7.0}, {"branch": 2, "at": "q = (1/7, 0, 0)", "equivalent_wavevectors": 6, "frequency_cm-1": 45, "speed_km_per_s": 4.2, "lifetime_ps": 39, "percent_of_heat": 6.7}, {"branch": 2, "at": "q = (1/7, 0, 1/3)", "equivalent_wavevectors": 6, "frequency_cm-1": 58, "speed_km_per_s": 4.2, "lifetime_ps": 37, "percent_of_heat": 5.1}, {"branch": 1, "at": "q = (0, 1/7, 1/3)", "equivalent_wavevectors": 6, "frequency_cm-1": 58, "speed_km_per_s": 4.2, "lifetime_ps": 28, "percent_of_heat": 4.0}, {"branch": 5, "at": "q = (1/7, 0, 1/3)", "equivalent_wavevectors": 6, "frequency_cm-1": 96, "speed_km_per_s": 6.5, "lifetime_ps": 12, "percent_of_heat": 3.8}, {"branch": 1, "at": "q = (1/7, 0, 0)", "equivalent_wavevectors": 6, "frequency_cm-1": 44, "speed_km_per_s": 4.0, "lifetime_ps": 22, "percent_of_heat": 3.6}], "heat_capacity_weighted_anharmonic_linewidth_percent_of_frequency": 1.1, "cubic_forces_at_classical_thermal_displacements_percent_of_harmonic": 14, "four_phonon_percent_of_heat_carrying_phonons_scattering": 3, "tunnelling_percent_of_conductivity": 4}, "structure": {"cell": {"a": 5.169, "c": 13.962}, "sites": [["Mg", "4d", "1/3", "2/3", 0.0175], ["Mg", "4d", "1/3", "2/3", 0.3131], ["Sb", "4c", 0, 0, 0.1441], ["O", "6f", 0.2864, 0, 0.25], ["O", "12g", 0.0288, 0.3525, 0.9144]], "relaxed_in": "r²SCAN", "starting_structure": "a calculated one from the Alexandria database"}, "ground_state": {"method": "r²SCAN", "program": "dft", "energy_above_hull_meV_per_atom": 0, "magnetic_order": "none"}, "notes_on_the_results": {"notes": ["The conductivity would be 3% higher without four-phonon scattering, and unchanged in the relaxation-time approximation.", "Our own correction for the longest sound waves, which phono3py's mesh samples poorly, gives 20% of the conductivity.", "The grains' walls are taken to scatter every phonon. The conductivity in grains includes 0.47 W/(m K) of tunnelling, which was calculated again with the walls' scattering added to the modes' widths. The values by axis within one grain include tunnelling.", "Tunnelling isn't calculated again for the mean values without four-phonon scattering and with one isotope of each element, but is held at 0.47 W/(m K).", "By the fitted force constants, the lowest optical mode at Γ is 94 cm⁻¹, moving the atoms mostly perpendicular to c, with 57% of its kinetic energy on Sb, 27% on O (14% on O1 and 13% on O2) and 16% on Mg (15% on Mg2); and the lowest mode of the waves that double the cell, at A, is 49 cm⁻¹, moving the atoms mostly perpendicular to c, with 51% of its kinetic energy on Sb, 29% on O (20% on O2) and 20% on Mg. A mode can be low because its atoms are heavy, so these shares needn't show which atom is held most loosely.", "A separate calculation of its harmonic spectrum, by frozen waves, found no imaginary mode at its own wavevectors."]}, "run_times": {"this_property": ["Drawing of randomly displaced supercells: 4 s on 4 vCPUs (AMD EPYC).", "r²SCAN single point, 52 runs: from 9 s (90 atoms, 4 k-points) to 57 s (150 atoms, 2×2×2 k-mesh) on 16 vCPUs (AMD EPYC), summing to 15 min.", "r²SCAN DFPT permittivity and Born charges with their ground state (30 atoms, 36 k-points, further k-points of its own for the field's response): 43 s on 16 vCPUs (AMD EPYC).", "phono3py and FourPhonon, phonon Boltzmann transport with three-phonon scattering and randomly sampled four-phonon processes, after a fit of force constants to given forces (30 atoms, 147 three-phonon q-points): 4.1 min on 16 vCPUs (Intel Xeon).", "Together these used 5.3 vCPU-hours."]}}